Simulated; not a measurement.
{"formula": "Ge7Si25", "space_group": "P1", "property": "band gap", "method": {"name": "HSE06, without phonons or spin–orbit coupling, but for the values that name the coupling", "program": "dft", "known_error": "In our tests on 150 semiconductors to which it gave 1 to 4 eV, HSE06 missed the measured gap by 0.3 eV on average, and was up to about 1 eV too narrow in ionic ones."}, "notes": ["HSE06's band edges were sought on its k-mesh, at points where the ground state's bands lie at or near their edges, and where its own levels pointed to a narrower gap. So a place that symmetry doesn't fix is usually taken from those bands, and is only rough.", "Coordinates of k are in the reciprocal axes of the conventional cell."], "values": {"band_gap_eV": 1.06, "gap_type": "indirect", "valence_top_at": "Γ", "conduction_bottom_at": "near k = (0.59, 0.41, 0.31)", "least_direct_gap_eV": 1.18, "least_direct_gap_at": "near k = (0.04, 0.04, 0)", "band_gap_with_spin_orbit_eV": 1.03}, "structure": {"cell": {"a": 6.721, "b": 6.722, "c": 15.523, "alpha": 90, "beta": 90, "gamma": 70.53}, "sites": [["Ge", "1a", 0, 0, 0], ["Ge", "1a", 0.0003, 0.5004, 0.1248], ["Ge", "1a", 0.3725, 0.873, 0.7513], ["Ge", "1a", 0.3789, 0.8723, 0.2521], ["Ge", "1a", 0.8712, 0.3775, 0.2544], ["Ge", "1a", 0.8729, 0.3722, 0.751], ["Ge", "1a", 0.9951, 0.9949, 0.2534], ["Si", "1a", -0.0001, 0.4999, 0.3804], ["Si", "1a", -0.0005, 0.4994, 0.625], ["Si", "1a", -0.0003, 0.4998, 0.8767], ["Si", "1a", 0.3733, 0.3736, 0.3782], ["Si", "1a", 0.373, 0.3732, 0.6259], ["Si", "1a", 0.3732, 0.3735, 0.8771], ["Si", "1a", 0.3729, 0.8734, 0.5022], ["Si", "1a", 0.3786, 0.8727, 0.0012], ["Si", "1a", 0.3792, 0.3729, 0.1258], ["Si", "1a", 0.4953, 0.4953, 0.2525], ["Si", "1a", 0.4949, 0.4948, 0.7514], ["Si", "1a", 0.5003, 0.0002, 0.1249], ["Si", "1a", 0.4998, -0.0002, 0.3795], ["Si", "1a", 0.4995, -0.0004, 0.625], ["Si", "1a", 0.4999, -0.0003, 0.8775], ["Si", "1a", 0.5, 0.4998, 0.0009], ["Si", "1a", 0.4995, 0.4995, 0.5021], ["Si", "1a", 0.8705, 0.8768, 0.1257], ["Si", "1a", 0.8716, 0.3773, 0.9991], ["Si", "1a", 0.8722, 0.8719, 0.3808], ["Si", "1a", 0.8722, 0.8718, 0.8747], ["Si", "1a", 0.8733, 0.3726, 0.5026], ["Si", "1a", 0.8728, 0.8726, 0.6259], ["Si", "1a", 0.9948, 0.9947, 0.7506], ["Si", "1a", 0.9995, 0.9994, 0.503]], "relaxed_in": "r²SCAN", "starting_structure": "a calculated one from the Open Quantum Materials Database"}, "ground_state": {"method": "r²SCAN", "program": "dft", "energy_above_hull_meV_per_atom": 6, "band_gap_eV": 0.71, "magnetic_order": "none"}, "notes_on_the_results": {"notes": ["The gap with spin–orbit coupling is HSE06's, less the 0.03 eV that the coupling takes from the gap in r²SCAN on this structure."]}, "run_times": {"this_property": ["HSE06 single point with band energies (32 atoms, 18 k-points, bands at 4 k-points): 61 s on 32 vCPUs (AMD EPYC).", "r²SCAN+SOC single point with band energies (32 atoms, 24 k-points, with a search for the band edges over many further k-points): 3.3 min on 16 vCPUs (AMD EPYC).", "Together these used 86 vCPU-minutes.", "Of these, the runs added for a study of the band edges with spin–orbit coupling (methods run: r²SCAN+SOC) used 53 vCPU-minutes.", "A calculation may also rest on runs that weren't added for it."]}}